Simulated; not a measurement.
{"formula": "Cu4CrS4", "space_group": "I-42m", "property": "band gap", "method": {"name": "HSE06, without phonons or spin–orbit coupling", "program": "dft", "known_error": "In our tests on 44 magnetic insulators of 3d metals, HSE06 missed the measured gap, mostly an edge of absorption, by 0.7 eV on average, and was usually too wide."}, "notes": ["The least direct gap is taken within one spin.", "HSE06's band edges were sought on its k-mesh, at points where the ground state's bands lie at or near their edges, and where its own levels pointed to a narrower gap. So a place that symmetry doesn't fix is usually taken from those bands, and is only rough.", "HSE06 can open a false gap in a magnetic chalcogenide, pnictide or intermetallic compound of V, Cr, Fe, Co or Ni that is really a metal, or make a real gap far too wide: in one of our tests three times the measured one.", "Coordinates of k are in the reciprocal axes of the conventional cell.", "The remaining notes are on the crystal's structure and ground state.", "r²SCAN can give a metal moments that are too large, or that the real one lacks, and can choose the wrong order."], "values": {"band_gap_eV": 0.48, "gap_type": "indirect", "valence_top_at": "zone-boundary point k = (0.5, 0.5, 0)", "conduction_bottom_at": "near k = (0.21, 0.18, 0.82)", "least_direct_gap_eV": 0.98, "least_direct_gap_at": "near k = (0.3, 0.3, 0.93)"}, "structure": {"cell": {"a": 5.398, "c": 10.4}, "sites": [["Cu", "4c", 0, 0.5, 0], ["Cu", "4e", 0, 0, 0.2633], ["Cr", "2a", 0, 0, 0], ["S", "8i", 0.2391, 0.2391, 0.1254]], "relaxed_in": "r²SCAN", "starting_structure": "a calculated one from the Alexandria database"}, "ground_state": {"method": "r²SCAN", "program": "dft", "energy_above_hull_meV_per_atom": 73, "band_gap_eV": 0.0, "magnetic_order": "ferromagnetic"}, "notes_on_the_results": {"notes": ["Both edges belong to the majority spin."]}, "run_times": {"this_property": ["HSE06 single point with band energies, 5 runs (9 atoms, 5×5×5 k-mesh, spin-polarised): from 59 s (bands at 10 k-points) to 70 s (bands at 11 k-points) on 16 vCPUs (AMD EPYC), summing to 5.4 min.", "PBEsol+U single point, 2 runs (9 atoms, 16 k-points, spin-polarised): 6 s each on 4 vCPUs (AMD EPYC).", "PBEsol+U search for the lowest filling of the orbitals (9 atoms, 16 k-points, spin-polarised, light settings): 21 s on 4 vCPUs (AMD EPYC).", "PBEsol+U single point, 2 runs (9 atoms, 16 k-points, spin-polarised): 9 s each on 4 vCPUs (AMD EPYC).", "Together these used 89 vCPU-minutes."]}}